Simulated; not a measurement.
{"property": "cleavage", "host": "MoSi2", "host_structure": "C11b", "plane": "(1 1 1)", "series": ["The cleavage of C11b MoSi2", "The cleavage of C11b crystals on (1 1 1)"], "definition": "The work of separation is the energy to part the crystal at a cut, per unit area, and so is the sum of the two new faces' energies. The rigid one moves the two sides apart with no atom relaxed, and the traction is its slope with the opening. The cut is the one with the lowest relaxed work that was found in the plane's own cell, and the lowest work also counts any wider cell that was searched. Griffith's toughness is the stress intensity at which a sharp mode-I crack on this plane releases the lowest work, by anisotropic elasticity in plane strain. It is given as a range over the directions of the crack's front. It leaves out lattice trapping and plastic flow, so a ductile metal's real toughness is far higher. The z axis is the plane's normal, so a slab's upper face is (1 1 1).", "method": "r²SCAN in VASP 6.6.1 (a patched build), on 45 atoms that are 16.3 Å thick, in a cell of 4.53 × 8.45 Å at 74°, with about 12.5 Å of vacuum once they're apart. The learned potential PET-MAD ranked 9 cuts of the plane's own cell, and searched the lowest for other forms, in 136 relaxations from shakes and bursts of heat. No wider cell was searched. r²SCAN then relaxed the starts that are listed, and every value and structure here is DFT's. No atom was added or removed, and a reconstruction of a longer period would be missed. Proposed forms in which a layer peels off were left out, since in a metastable crystal they begin another phase. So were clean faces on which the search's heat or hard shakes had put an atom on another element's site, or sunk one metal below another, which takes diffusion. The slab's middle, with 11 of its atoms, was held as in the crystal. The rest was relaxed on 27 k-points, and the energy is on 63 k-points, with Methfessel–Paxton smearing of 0.2 eV and, where its faces differ, a dipole correction. A relaxation had that only if the slab has a gap and its two vacuum levels differ by over 1 eV. The closed cell has the same points in the plane, and its cut was opened by lengthening its third vector, with fewer points along that as it opens, which can move the curve's tail by up to 3% of the work. All values are from plane waves to 600 eV and the PAW datasets Mo_sv_GW and Si. Stresses were corrected for the basis's Pulay stress. Moments, parallel on each face, were tried on any d elements among the atoms that lose bonds. A magnetic state is given if it's over 4 meV lower, so where moments are just setting in, a traction can be too high by a few per cent of the peak. PBEsol, RPBE and r²SCAN+rVV10 repeated the key energies, and the traction at r²SCAN's peak, as single points on its structures, strained to their own lattices, but for r²SCAN+rVV10, which is on r²SCAN's. The other functionals had the starting moments of r²SCAN's magnetic states, and tried no others. Bader's charges are from critic2. Neighbours are listed out to 3.14 Å, or to 1.22 times the nearest one's distance if that is more, and gaps are those on the k-mesh. There is no spin–orbit coupling, zero-point motion or temperature.", "known_errors": "The main method missed its check against published measurements, most of them taken from abstracts or at second hand: Griffith's toughness was off by 64% (1.3 MPa√m) at the median of 12 measured planes of metallic crystals, and too low in 9, as plastic flow adds to the real one, and the order was right in 60% of the pairs whose measurements differ by over 30%. The plane of lowest toughness was one that is seen to cleave most readily in 36 of 47 crystals. In a sample of planes, a finer k-mesh or a thicker slab moved the work by under 1%, but by 3% where a face reconstructs deeply. Single points in a second code, our DFT code, on the same structures gave most works within 2%, and all within about 4%. With dispersion a slab still attracts its images: twice the vacuum raised such functionals' works by up to 0.013 J/m², which is 3% of a layered crystal's. A harder search of the wider cells was then added wherever a wider form competes, except in metallic elements, but such a plane may have a still lower one. The traction is that of the cut of the lowest rigid work, and on the learned potential another cut's peak is over 10% lower in 4% of planes.", "rigid_work_of_separation_J_per_m2": {"r2SCAN": 5.31, "PBEsol": 5.66, "RPBE": 4.66, "r2SCAN+rVV10": 5.9}, "relaxed_work_of_separation_J_per_m2": {"r2SCAN": 4.95, "PBEsol": 5.35, "RPBE": 4.34, "r2SCAN+rVV10": 5.54}, "agreement_on_the_lowest_work": "The methods span 1.2 J/m², or 24% of their mean size.", "peak_traction_GPa": {"r2SCAN": 38.3, "PBEsol": 39.9, "RPBE": 35.2, "r2SCAN+rVV10": 39.5}, "agreement_on_the_traction": "The methods span 4.7 GPa, or 12% of their mean size.", "opening_at_the_peak_r2SCAN_ang": 0.6, "Griffith_toughness_r2SCAN_MPa_sqrt_m": [1.46, 1.54], "stiffness_along_the_normal_r2SCAN_GPa": 478, "cut": {"bonds_broken_in_the_cell": "8 Mo–Si of 2.60 Å, 2 Mo–Si of 2.62 Å, 6 Si–Si of 2.63 Å", "outermost_atoms": "1 Si on both faces", "gap_between_its_atomic_planes_ang": 0.37, "bonds_broken_per_nm2": 43.4, "rigid_work_per_broken_bond_r2SCAN_eV": 0.76}, "perfect_crystal_r2SCAN": {"space_group": "I4/mmm (139)", "conventional_cell_to_which_the_indices_refer": {"a_ang": 3.202, "c_ang": 7.817}, "atoms": [{"element": "Si", "neighbours_ang": "1 Si at 2.575, 4 Mo at 2.605, 1 Mo at 2.621, 4 Si at 2.628", "bader_charge_e": -0.06}, {"element": "Mo", "neighbours_ang": "8 Si at 2.605, 2 Si at 2.621", "bader_charge_e": 0.12}]}, "rigid_opening_r2SCAN": {"columns": ["opening_ang", "energy_J_per_m2", "traction_GPa"], "rows": ["0 | 0.0 | -0.07", "0.15 | 0.167 | 20.6", "0.3 | 0.571 | 32.0", "0.45 | 1.096 | 37.2", "0.6 | 1.666 | 38.3", "0.8 | 2.415 | 36.1", "1.05 | 3.245 | 30.0", "1.4 | 4.104 | 19.1", "1.9 | 4.749 | 8.25", "2.6 | 5.095 | 2.72", "3.6 | 5.245 | 0.76", "apart | 5.307 | –"]}, "starts_on_the_coarser_mesh_r2SCAN": [{"start": "the rigid cut", "work_J_per_m2": 4.95, "ended": "as the one given"}, {"start": "the rigid cut", "cut": {"bonds_broken_in_the_cell": "1 Si–Si of 2.58 Å, 10 Mo–Si of 2.60 Å, 1 Mo–Si of 2.62 Å, 4 Si–Si of 2.63 Å", "outermost_atoms": "1 Mo on the upper face and 1 Si on the lower", "gap_between_its_atomic_planes_ang": 0.36}, "work_J_per_m2": 5.07}, {"start": "a shake of the best", "work_J_per_m2": 4.95}], "relaxed_slab_r2SCAN": {"work_function_eV": 4.46, "outermost_atoms_of_either_face": [{"element": "Si", "depth_ang": 0.0, "moved_outwards_ang": 0.09, "moved_sideways_ang": 0.3, "neighbours_ang": "1 Si at 2.374, 2 Mo at 2.495, 1 Mo at 2.668, 1 Si at 2.943", "bader_charge_e": -0.14}, {"element": "Mo", "depth_ang": 0.53, "moved_outwards_ang": -0.09, "moved_sideways_ang": 0.03, "neighbours_ang": "1 Si at 2.449, 2 Si at 2.495, 1 Si at 2.523, 1 Si at 2.614, 2 Si at 2.635", "bader_charge_e": 0.16}, {"element": "Si", "depth_ang": 0.87, "moved_outwards_ang": -0.07, "moved_sideways_ang": 0.03, "neighbours_ang": "1 Si at 2.374, 1 Si at 2.551, 1 Mo at 2.571, 2 Si at 2.594, 1 Mo at 2.595, 2 Mo at 2.635", "bader_charge_e": -0.19}, {"element": "Si", "depth_ang": 1.23, "moved_outwards_ang": -0.06, "moved_sideways_ang": 0.03, "neighbours_ang": "1 Si at 2.566, 1 Mo at 2.576, 1 Si at 2.581, 2 Si at 2.594, 3 Mo at 2.614", "bader_charge_e": -0.1}, {"element": "Mo", "depth_ang": 1.64, "moved_outwards_ang": -0.11, "moved_sideways_ang": 0.03, "neighbours_ang": "1 Si at 2.495, 1 Si at 2.521, 1 Si at 2.552, 1 Si at 2.571, 2 Si at 2.593, 2 Si at 2.614, 2 Mo at 3.141", "bader_charge_e": 0.14}], "structure": {"cell_ang": [[4.528, 0.0, 0.0], [2.264, 8.139, 0.0], [0.0, 0.0, 28.4]], "atoms_ang": ["Si 0.000 -2.816 6.163", "Mo 0.000 4.419 6.694", "Si 0.000 -5.024 7.036", "Si 0.000 1.901 7.395", "Mo 0.000 8.801 7.807", "Si 0.000 -0.574 8.070", "Si 0.000 6.292 8.272", "Mo 0.000 13.145 8.812", "Si 0.000 3.802 9.141", "Si 0.000 10.655 9.516", "Mo 0.000 17.556 9.895", "Si 0.000 8.157 10.218", "Si 0.000 15.030 10.577", "Mo 0.000 21.934 10.967", "Si 0.000 12.549 11.314", "Si 0.000 19.421 11.690", "Mo 0.000 26.305 12.055", "Si 0.000 16.930 12.403", "Si 0.000 23.788 12.774", "Mo 0.000 30.690 13.133", "Si 0.000 21.315 13.491", "Si 0.000 28.173 13.862", "Mo 0.000 35.075 14.220", "Si 0.000 25.699 14.578", "Si 0.000 32.557 14.949", "Mo 0.000 39.459 15.307", "Si 0.000 30.083 15.666", "Si 0.000 36.941 16.037", "Mo 0.000 43.844 16.385", "Si 0.000 34.450 16.750", "Si 0.000 41.323 17.126", "Mo 0.000 48.215 17.473", "Si 0.000 38.842 17.863", "Si 0.000 45.715 18.222", "Mo 0.000 52.593 18.546", "Si 0.000 43.217 18.924", "Si 0.000 50.070 19.299", "Mo 0.000 57.004 19.628", "Si 0.000 47.580 20.168", "Si 0.000 54.446 20.370", "Mo 0.000 61.348 20.633", "Si 0.000 51.971 21.045", "Si 0.000 58.895 21.404", "Mo 0.000 65.730 21.746", "Si 0.000 56.688 22.277"]}}, "run_times": ["r²SCAN relaxation of the crystal, in VASP (3 atoms): 440 s on 16 vCPUs (AMD EPYC).", "a search of cuts and their faces on the learned potential PET-MAD (45 atoms): 712 s on 16 vCPUs (AMD EPYC).", "r²SCAN relaxation of a slab, in VASP, 2 runs (45 atoms): 2,535 to 2,604 s each on 32 vCPUs (AMD EPYC).", "r²SCAN trial of moments, in VASP (45 atoms): 1,848 s on 32 vCPUs (AMD EPYC).", "r²SCAN relaxation of a slab, from a shake, in VASP (45 atoms): 2,448 s on 32 vCPUs (AMD EPYC).", "r²SCAN single point of a slab, in VASP, 4 runs (45 atoms): 1,059 to 6,515 s each on 32 vCPUs (AMD EPYC, Intel Xeon).", "r²SCAN single point of the closed cell, in VASP (45 atoms): 2,831 s on 32 vCPUs (AMD EPYC).", "r²SCAN single point of a partly opened cut, in VASP, 10 runs (45 atoms): 1,209 to 6,155 s each on 32 vCPUs (AMD EPYC, Intel Xeon).", "PBEsol relaxation of the crystal, in VASP (3 atoms): 74 s on 16 vCPUs (AMD EPYC).", "PBEsol single point of the closed cell, in VASP (45 atoms): 1,453 s on 32 vCPUs (AMD EPYC).", "PBEsol single point of a slab, in VASP, 2 runs (45 atoms): 1,299 to 1,329 s each on 32 vCPUs (AMD EPYC).", "PBEsol single point of a partly opened cut, in VASP (45 atoms): 1,212 s on 32 vCPUs (Intel Xeon).", "RPBE relaxation of the crystal, in VASP (3 atoms): 117 s on 16 vCPUs (AMD EPYC).", "RPBE single point of the closed cell, in VASP (45 atoms): 1,153 s on 32 vCPUs (AMD EPYC).", "RPBE single point of a slab, in VASP, 2 runs (45 atoms): 1,052 to 1,673 s each on 32 vCPUs (AMD EPYC).", "RPBE single point of a partly opened cut, in VASP (45 atoms): 867 s on 32 vCPUs (AMD EPYC).", "r²SCAN+rVV10 single point of the closed cell, in VASP (45 atoms): 1,707 s on 32 vCPUs (AMD EPYC).", "r²SCAN+rVV10 single point of a slab, in VASP, 2 runs (45 atoms): 1,660 to 2,067 s each on 32 vCPUs (AMD EPYC).", "r²SCAN+rVV10 single point of a partly opened cut, in VASP (45 atoms): 1,742 s on 32 vCPUs (AMD EPYC).", "r²SCAN phonons and stiffness of the unstrained crystal, in VASP (24 atoms): 1,636 s on 32 vCPUs (AMD EPYC)."]}